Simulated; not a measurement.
{"formula": "Mg14CoFeO16", "space_group": "P4/mmm", "property": "electric field gradients and quadrupole couplings", "method": {"name": "r²SCAN+U (U = 2.3 eV on Co and 2.5 eV on Fe)", "program": "dft", "known_error": "In our tests on 74 crystals, none a known magnet or with a U, 83 quadrupole couplings lay typically 10% from the measured ones, but small ones can be far off, and in four salts with nearly degenerate d orbitals Fe's Mössbauer splittings were mostly 1.6 to 3 times too large."}, "notes": ["The gradients are for atoms at rest. Vzz is the tensor's principal value of largest size. A coupling is the size of eQVzz/h, for the isotope's tabulated quadrupole moment Q (Stone, IAEA, INDC(NDS)-0833, 2021). A site's number counts its element's sites in the structure's order.", "The gradients are those of the magnetic state, whose order, uneven filling of the orbitals or slight distortion can give a site a gradient or an asymmetry that the structure's symmetry forbids. Where it makes a site's atoms differ, the largest is given. An NQR line leaves out the hyperfine field of that order, which would split it.", "The remaining notes are on the crystal's structure and ground state.", "In our tests on oxides, the gap in r²SCAN with a U missed measured ones by 0.5 eV on average, and was about as often too wide as too narrow.", "r²SCAN+U can choose the wrong magnetic order, or give one to a crystal that really has none."], "caution": "Some of these results are doubtful; see the notes after them.", "structure": {"cell": {"a": 8.451, "c": 4.203}, "sites": [["Mg", "2e", 0, 0.5, 0.5], ["Mg", "4k", 0.25, 0.25, 0.5], ["Mg", "4l", 0.2495, 0, 0], ["Mg", "4n", 0.2473, 0.5, 0], ["Co", "1b", 0, 0, 0.5], ["Fe", "1d", 0.5, 0.5, 0.5], ["O", "1a", 0, 0, 0], ["O", "1c", 0.5, 0.5, 0], ["O", "2f", 0, 0.5, 0], ["O", "4j", 0.2502, 0.2502, 0], ["O", "4m", 0.2523, 0, 0.5], ["O", "4o", 0.2441, 0.5, 0.5]], "relaxed_in": "r²SCAN+U (U = 2.3 eV on Co and 2.5 eV on Fe)", "starting_structure": "a calculated one from the Materials Project"}, "values": {"sites": {"Mg1": {"Vzz_1e21_V_per_m2": -0.43, "asymmetry": 0.16, "isotope": "25Mg", "quadrupole_coupling_size_MHz": 2.05, "highest_NQR_line_MHz": 0.612}, "Mg2": {"Vzz_1e21_V_per_m2": 0.22, "asymmetry": 0.41, "isotope": "25Mg", "quadrupole_coupling_size_MHz": 1.07, "highest_NQR_line_MHz": 0.31}, "Mg3": {"Vzz_1e21_V_per_m2": -0.154, "asymmetry": 0.25, "isotope": "25Mg", "quadrupole_coupling_size_MHz": 0.743, "highest_NQR_line_MHz": 0.22}, "Mg4": {"Vzz_1e21_V_per_m2": 0.164, "asymmetry": 0.78, "isotope": "25Mg", "quadrupole_coupling_size_MHz": 0.789, "highest_NQR_line_MHz": 0.216}, "Co": {"Vzz_1e21_V_per_m2": 10.8, "asymmetry": 0.07, "Vzz_axis": "at 55° to its shortest bond (to O)", "isotope": "59Co", "quadrupole_coupling_size_MHz": 109, "highest_NQR_line_MHz": 23.4}, "Fe": {"Vzz_1e21_V_per_m2": 18.9, "asymmetry": 0.0}, "O1": {"Vzz_1e21_V_per_m2": 3.52, "asymmetry": 0.35, "isotope": "17O", "quadrupole_coupling_size_MHz": 2.18, "highest_NQR_line_MHz": 0.639}, "O2": {"Vzz_1e21_V_per_m2": 2.55, "asymmetry": 0.0, "isotope": "17O", "quadrupole_coupling_size_MHz": 1.58, "highest_NQR_line_MHz": 0.474}, "O3": {"Vzz_1e21_V_per_m2": 0.27, "asymmetry": 0.81, "isotope": "17O", "quadrupole_coupling_size_MHz": 0.168, "highest_NQR_line_MHz": 0.046}, "O4": {"Vzz_1e21_V_per_m2": 0.173, "asymmetry": 0.52, "isotope": "17O", "quadrupole_coupling_size_MHz": 0.107, "highest_NQR_line_MHz": 0.031}, "O5": {"Vzz_1e21_V_per_m2": 1.61, "asymmetry": 0.33, "isotope": "17O", "quadrupole_coupling_size_MHz": 0.996, "highest_NQR_line_MHz": 0.293}, "O6": {"Vzz_1e21_V_per_m2": 1.06, "asymmetry": 0.79, "isotope": "17O", "quadrupole_coupling_size_MHz": 0.657, "highest_NQR_line_MHz": 0.18}}}, "ground_state": {"method": "r²SCAN+U", "program": "dft", "energy_above_hull_meV_per_atom": 11, "magnetic_order": "antiferromagnetic"}, "notes_on_the_results": {"notes": ["By Löwdin's projections, Co's d orbitals hold 7.29 electrons, and dxy + dx²−y² − (dxz + dyz)/2 − dz² is +0.41, with z along the axis of Vzz. These counts move charge from anions to cations, so they compare only between sites with like neighbours, and to about 0.03 electron. A positive imbalance makes Vzz more positive, but uneven p orbitals, which aren't counted, often outweigh it.", "Where the asymmetry is near 1, Vzz's sign and axis say little.", "The remaining notes are on the crystal's structure and ground state.", "The lowest calculated mixture of competing phases rests on the fitted energy of Co, with which that metal's compounds are usually off by 0.1 eV for each of its atoms, and seldom by over 0.3. Alloys and other metal-rich compounds of Co are left out in r²SCAN+U, and one of them might lower the mixture.", "The electrons with a U may settle in several states, and this is the lowest that a search found in this cell."]}, "run_times": {"this_property": ["r²SCAN+U single point with electric field gradients (64 atoms, 80 k-points, spin-polarised): 73 s on 16 vCPUs (AMD EPYC).", "r²SCAN+U single point (64 atoms, 80 k-points, spin-polarised): 1.7 min on 16 vCPUs (AMD EPYC).", "Together these used 47 vCPU-minutes."]}}